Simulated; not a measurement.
{"formula": "TlCuPu2Se4", "space_group": "Cmcm", "property": "magnetic ordering temperature, exchange couplings and magnons", "method": {"name": "r²SCAN linear response, with a classical Monte Carlo", "program": "The DFT code and UppASD 6.0.2", "known_error": "Our tests had too few crystals with such spins to give its error."}, "notes": ["The spins are turned slightly, with all the electrons free to relax, and the energy is mapped on E = −Σ J e·e over pairs of unit vectors, so a positive J favours parallel spins.", "The response is on a k-mesh of 32 points, with 332 empty bands and a smearing of 0.05 eV.", "The Curie–Weiss temperature is much rougher than an ordering temperature, and can have the wrong sign where couplings compete.", "With the same couplings, quantum spins S would have mean-field and Curie–Weiss temperatures (S + 1)/S times as large as these classical ones.", "The remaining notes are on the crystal's structure and ground state.", "A partly filled 5f shell has several states in r²SCAN, and a calculation can end in one that is up to 0.1 eV per atom above the lowest, with another gap and another ranking of the magnetic orders.", "r²SCAN puts the filled 5f levels of plutonium too high and the empty ones too low, so the real gap may be much wider than r²SCAN's.", "The ground state's band edges weren't searched for again with spin–orbit coupling, so its gap with that may be too wide. The ground state's two gaps alone don't show whether spin–orbit coupling has inverted the bands.", "With spin–orbit coupling a gap in r²SCAN+rVV10 is usually too narrow, unless the bands are inverted, so it needn't be nearer the real one than the gap without.", "r²SCAN+rVV10 can choose the wrong magnetic order, or give one to a crystal that really has none."], "caution": "Some of these results are doubtful; see the notes after them.", "structure": {"cell": {"a": 4.137, "b": 14.379, "c": 14.234}, "sites": [["Tl", "4c", 0, 0.1107, 0.25], ["Cu", "4c", 0, 0.841, 0.25], ["Pu", "8f", 0, 0.367, 0.0612], ["Se", "4a", 0, 0, 0], ["Se", "4c", 0, 0.4359, 0.25], ["Se", "8f", 0, 0.2632, 0.6154]], "relaxed_in": "r²SCAN+rVV10", "starting_structure": "a calculated one from the Alexandria database"}, "values": {"neel_temperature_K": null}, "ground_state": {"method": "r²SCAN+rVV10", "program": "dft", "energy_above_hull_meV_per_atom": 3, "magnetic_order": "antiferromagnetic"}, "notes_on_the_results": {"notes": ["Because of the f moments of Pu, none of the figures below is given as a value.", "In this calculation it is an insulator, with a gap of 0.46 eV. That is judged on a k-mesh, between whose points so narrow a gap may close. Its spins are Pu 5.00 μB, with what they induce around them. Spin–orbit coupling is left out, and the functional describes the f moments of Pu badly, so what follows may be far from the truth.", "The chief couplings in meV, each with the first atom's number of such neighbours and how their spins lie: Pu–Pu +5.20 (2 at 4.14 Å, parallel), +6.24 (1 at 4.20 Å, parallel), −1.39 (2 at 4.32 Å, opposed), +5.78 (1 at 5.38 Å, parallel), −1.89 (2 at 5.90 Å, parallel), +0.27 (4 at 8.14 Å, opposed).", "All of one atom's couplings add up to: Pu +21.0 meV. In such a sum each counts as positive where it favours this order. The model fades them out between 7 and 14 Å, and each sum is of the faded ones, though the chief couplings are given whole. In the model, parallel spins lie 1.8 meV per spin above this order, with the structure held.", "In the model this order is stable against every small turn, so no spiral, canting or other order lies lower.", "In a classical Monte Carlo (UppASD) it orders at 45 K, against 81 K in mean field. The Curie–Weiss temperature is +67 K for these classical spins.", "Magnons, by UppASD's linear spin-wave theory without anisotropy: their band is 18 meV wide, and long waves travel at 1.0 km/s in the fastest direction and 0.61 in the slowest.", "In our tests this response put near neighbours' couplings up to about 4 meV too far in favour of the order that it started from. With couplings as weak as these, that can decide whether the order is stable, and raise its temperature and its magnons' energies and speeds.", "The remaining notes are on the crystal's structure and ground state.", "The ground state's moments on plutonium are the spins alone, without the orbital moments that spin–orbit coupling brings. The real moments on plutonium, and their order, may be quite different, or they may vanish."]}, "run_times": {"this_property": ["r²SCAN single point (32 atoms, 16 k-points, spin-polarised, light settings): 1.7 min on 16 vCPUs (Intel Xeon).", "r²SCAN single point with exchange couplings (32 atoms, 32 k-points, spin-polarised): 31 min on 32 vCPUs (Intel Xeon).", "UppASD, classical Heisenberg Monte Carlo temperature scan with the model's ground state and spin waves (8 spins and 436 couplings per cell, supercells of some thousands of spins): 17 s on 16 vCPUs (Intel Xeon).", "Together these used 17 vCPU-hours."]}}